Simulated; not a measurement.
{"formula": "InTiMoO6", "space_group": "P4_2nm", "property": "refractive index and optical absorption", "method": {"name": "r²SCAN+U by independent particles, moved to HSE06's gap, without excitons, local fields, phonons or spin–orbit coupling", "program": "dft", "known_error": "We have no test on magnets, and in our tests on 54 other crystals with direct gaps over 1.2 eV, it missed the refractive index measured below the gap by 3% on average."}, "notes": ["Those differ slightly, which adds to the error of any difference between the runs, and can by itself fail a check.", "In a magnet one shift for all transitions is crude, and those within an ion's own shell, which colour many such crystals, are missing.", "Spin–orbit coupling, which is left out, may change the gap and this spectrum.", "The onsets share the error of HSE06's gap. In our one test on a magnet of a 4d or 5d metal HSE06's gap was about 2 eV wider than the measured one, and in 44 magnetic insulators of 3d metals it missed by 0.7 eV on average.", "The remaining notes are on the crystal's structure and ground state.", "The gap in r²SCAN+U may be too narrow, but a U on Mo or W can also open a gap in a crystal that is really a metal.", "r²SCAN+U can choose the wrong magnetic order, or give one to a crystal that really has none.", "A U can give moments to a compound with one d electron that really has none, as it does the metal SrVO₃, and VO₂, whose ions really pair."], "caution": "Some of these results are doubtful; see the notes after them.", "structure": {"cell": {"a": 4.676, "c": 9.444}, "sites": [["In", "2a", 0, 0, 0], ["Ti", "2a", 0, 0, 0.339], ["Mo", "2a", 0, 0, 0.6665], ["O", "4c", 0.1833, 0.1833, 0.498], ["O", "4c", 0.2079, 0.2079, 0.8224], ["O", "4c", 0.2119, 0.2119, 0.1785]], "relaxed_in": "r²SCAN+U (U = 1.4 eV on Ti and 2.7 eV on Mo)", "starting_structure": "a calculated one from the Alexandria database"}, "values": {"refractive_index_at_long_wavelengths": 2.47, "electronic_permittivity": 6.12, "refractive_index_at_589_nm": 2.74, "refractive_index_at_589_nm_by_polarisation": {"across c": 2.72, "along c": 2.77}, "birefringence_at_long_wavelengths": 0.007, "birefringence_at_589_nm": 0.047, "abbe_number": null, "onset_of_direct_absorption_at_1_per_μm_eV": 2.16, "onset_above_band_gap_eV": 0.06, "onset_of_direct_absorption_at_10_per_μm_eV": 3.14, "direct_absorption_at_589_nm_per_μm": 0.36, "efficiency_of_an_ideal_solar_cell_0.5_μm_thick_by_direct_absorption_percent": 16.6}, "ground_state": {"method": "r²SCAN+U", "program": "dft", "energy_above_hull_meV_per_atom": 30, "magnetic_order": "antiferromagnetic"}, "notes_on_the_results": {"notes": ["Every transition is moved up by 0.26 eV, which makes the least direct gap 2.10 eV, as in HSE06. That is also its band gap, to within 0.02 eV.", "The transition across r²SCAN+U's least direct gap is weak: its Kane energy 2|p|²/m is 0.03 eV, as a mean over polarisations (0.00 across c and 0.08 along c). The first transition at that point whose mean Kane energy is 1 eV or more lies 1.62 eV higher.", "Some polarisation reaches 1 per μm at 2.11 eV, and at 2.27 eV all of them do, a spread of 0.16 eV. By axis, it is first reached at 2.27 eV across c and 2.11 eV along c.", "Up to 9 eV, the mean ε₂, smoothed, has peaks of 7.5 at 4.6 eV and 6.4 at 8.0 eV.", "Light of 589 nm lies above the direct gap, so the index there is the real part of a complex one, which we haven't tested and which can change fast with the wavelength. The mean index rises by 0.1483 from 656 to 486 nm, for an Abbe number of 11.7, which doesn't count, since the crystal absorbs at or near those wavelengths.", "Sunlight (AM1.5G) offers 12.6 mA/cm² above the band gap of 2.09 eV, of which a film 500 nm thick on a mirror, with no reflection at its front, absorbs 10.1. With only the radiative loss of a perfect absorber with that gap, a film's efficiency would be 16.6%.", "HSE06 can hold up moments and open a false gap in a compound of a 4d or 5d metal that is really a metal, as many ruthenates and molybdates are."]}, "run_times": {"this_property": ["HSE06 single point with band energies (36 atoms, 32 k-points, bands at 3 k-points, spin-polarised): 2.0 min on 32 vCPUs (AMD EPYC).", "PBEsol+U single point, 2 runs (36 atoms, 9 k-points, spin-polarised): 14 to 21 s each on 4 vCPUs (AMD EPYC).", "PBEsol+U search for the lowest filling of the orbitals (36 atoms, 9 k-points, spin-polarised, light settings): 80 s on 4 vCPUs (AMD EPYC).", "HSE06 single point with band energies (36 atoms, 32 k-points, bands at 3 k-points, spin-polarised): 5.5 min on 32 vCPUs (AMD EPYC).", "r²SCAN+U single point with independent-particle optics, 2 runs (36 atoms, 100 k-points, spin-polarised): 92 s (1 k-point for the optics, 89 empty bands) and 24 min (135 empty bands) on 16 vCPUs (AMD EPYC).", "Together these used 11 vCPU-hours."]}}